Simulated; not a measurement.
{"formula": "MgCo4Ga11", "space_group": "P2/m", "property": "electric field gradients and quadrupole couplings", "method": {"name": "r²SCAN", "program": "dft", "known_error": "In our tests on 74 crystals, 83 quadrupole couplings of various elements lay typically 10% from the measured ones, and within 25% four times in five, though small ones can be far off."}, "notes": ["The gradients are for atoms at rest. Vzz is the tensor's principal value of largest size. A coupling is the size of eQVzz/h, for the isotope's tabulated quadrupole moment Q (Stone, IAEA, INDC(NDS)-0833, 2021). A site's number counts its element's sites in the structure's order.", "The remaining notes are on the crystal's structure and ground state.", "r²SCAN puts the magnetic metals Cr, Fe and Co too low in energy beside many of their compounds, so one that has been made can seem unstable, most of all where that element is among its competing phases."], "caution": "Some of these results are doubtful; see the notes after them.", "values": {"sites": {"Mg": {"Vzz_1e21_V_per_m2": -3.98, "asymmetry": 0.02, "isotope": "25Mg", "quadrupole_coupling_size_MHz": 19.1, "highest_NQR_line_MHz": 5.74}, "Co1": {"Vzz_1e21_V_per_m2": -0.71, "asymmetry": 0.37, "isotope": "59Co", "quadrupole_coupling_size_MHz": 7.24, "highest_NQR_line_MHz": 1.53}, "Co2": {"Vzz_1e21_V_per_m2": -2.11, "asymmetry": 0.87, "isotope": "59Co", "quadrupole_coupling_size_MHz": 21.4, "highest_NQR_line_MHz": 4.22}, "Ga1": {"Vzz_1e21_V_per_m2": -16.9, "asymmetry": 0.02, "Vzz_axis": "towards a neighbouring Co", "isotope": "69Ga", "quadrupole_coupling_size_MHz": 69.8, "highest_NQR_line_MHz": 34.9}, "Ga2": {"Vzz_1e21_V_per_m2": -19.5, "asymmetry": 0.07, "Vzz_axis": "towards a neighbouring Co", "isotope": "69Ga", "quadrupole_coupling_size_MHz": 80.5, "highest_NQR_line_MHz": 40.3}, "Ga3": {"Vzz_1e21_V_per_m2": -17.4, "asymmetry": 0.09, "Vzz_axis": "towards a neighbouring Co", "isotope": "69Ga", "quadrupole_coupling_size_MHz": 72.1, "highest_NQR_line_MHz": 36.1}, "Ga4": {"Vzz_1e21_V_per_m2": -12.3, "asymmetry": 0.87, "Vzz_axis": "towards a neighbouring Co", "isotope": "69Ga", "quadrupole_coupling_size_MHz": 50.9, "highest_NQR_line_MHz": 28.5}, "Ga5": {"Vzz_1e21_V_per_m2": -13.8, "asymmetry": 0.61, "Vzz_axis": "towards a neighbouring Co", "isotope": "69Ga", "quadrupole_coupling_size_MHz": 57.2, "highest_NQR_line_MHz": 30.3}}}, "structure": {"cell": {"a": 6.199, "b": 6.222, "c": 6.393, "beta": 91.45}, "sites": [["Mg", "1a", 0, 0, 0], ["Co", "2m", 0.1614, 0, 0.6429], ["Co", "2n", 0.3451, 0.5, 0.1555], ["Ga", "1b", 0, 0.5, 0], ["Ga", "1g", 0.5, 0, 0.5], ["Ga", "1h", 0.5, 0.5, 0.5], ["Ga", "4o", 0.1453, 0.244, 0.3469], ["Ga", "4o", 0.3484, 0.2559, 0.8464]], "relaxed_in": "r²SCAN", "starting_structure": "a guess, made by putting other elements into another crystal's structure, and relaxing or resizing it with learned potentials"}, "ground_state": {"method": "r²SCAN", "program": "dft", "energy_above_hull_meV_per_atom": 8, "magnetic_order": "none"}, "notes_on_the_results": {"notes": ["By Löwdin's projections, Ga1's p orbital along the axis of Vzz holds 0.87 electrons, and the two across it 0.61 each on average; Ga2's p orbital along the axis of Vzz holds 0.87 electrons, and the two across it 0.54 each on average; Ga3's p orbital along the axis of Vzz holds 0.84 electrons, and the two across it 0.53 each on average. These counts move charge from anions to cations, so they compare only between sites with like neighbours, and to about 0.03 electron. In our tests such counts followed large changes of a gradient, but not always those of about 10%.", "At Mg, Co1 and Co2, a coarser mesh of k-points may change the gradient by up to a quarter, or by 0.04 × 10²¹ V/m² where it is small.", "Where the asymmetry is near 1, Vzz's sign and axis say little."]}, "run_times": {"this_property": ["r²SCAN single point with electric field gradients, 2 runs (16 atoms): 24 s (360 k-points) and 40 s (768 k-points) on 16 vCPUs (AMD EPYC).", "r²SCAN single point (16 atoms, 360 k-points): 32 s on 16 vCPUs (AMD EPYC).", "Together these used 26 vCPU-minutes."]}}